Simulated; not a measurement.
{"formula": "PrAsO4", "space_group": "I4_1/a", "property": "Seebeck coefficient against doping and temperature", "of": {"carriers": "holes"}, "method": {"name": "Boltzmann equation at a constant relaxation time, on r²SCAN's bands with spin–orbit coupling", "program": "VASP 6.6.1 and BoltzTraP2 26.3.1", "known_error": "In our only tests with gaps over 1 eV in r²SCAN, on three oxides and TiCoSb, whose gaps reach 2.2 eV, it fell short of all 14 measured coefficients, typically by a third."}, "notes": ["The bands are VASP's, with its own PAW files, since our DFT code can't give spin–orbit coupling with the PAW files that we made to hold 4f in the core. So their gap without the coupling can differ from the ground state's.", "BoltzTraP2 interpolated the bands from 210 k-points that symmetry leaves distinct, and misses further points near the edges by about 1 meV.", "Each mass is that of one parabolic band with as many holes and the same conductivity or Seebeck coefficient.", "The values without an axis are for grains of all orientations side by side.", "While one sign of carrier conducts, the coefficient depends on how the relaxation time changes with energy, and not on its length. The second set of values has scattering in proportion to the density of states, which in doped crystals missed measurements by more, nearly always falling short, and sometimes had the wrong sign.", "Doping only moves the Fermi level in the static crystal's bands, which is crude at 10²¹ per cm³. Phonon drag and polarons are left out, and whether the crystal can be so doped or so heated isn't calculated.", "The remaining notes are on the crystal's structure and ground state.", "Pr is calculated as trivalent, with its 4f electrons held in the core, so their moment and levels are left out. Its PAW file is pslibrary's, regenerated with an added f projector that was set by agreement with VASP.", "Pr's filled 4f level can really lie above the anions' bands, and narrow the gap greatly.", "The gap in r²SCAN is usually too narrow, unless a real 4f level lies inside it."], "caution": "Some of these results are doubtful; see the notes after them.", "structure": {"origin_choice": 2, "cell": {"a": 5.15, "c": 11.743}, "sites": [["Pr", "4a", 0, 0.25, 0.125], ["As", "4b", 0, 0.25, 0.625], ["O", "16f", 0.1324, 0.0049, 0.702]], "relaxed_in": "r²SCAN", "starting_structure": "a calculated one from the Materials Project"}, "values": {"net_doping_per_cm3": [1e+18, 1e+19, 1e+20, 1e+21], "seebeck_coefficient_microvolt_per_K": {"300 K": [784, 585, 388, 198], "600 K": [862, 664, 465, 269], "900 K": [902, 704, 506, 308]}, "seebeck_coefficient_with_scattering_by_density_of_states_microvolt_per_K": {"300 K": [716, 518, 322, 139], "600 K": [821, 623, 425, 234], "900 K": [888, 690, 492, 298]}, "seebeck_coefficient_by_axis_microvolt_per_K": {"a": {"300 K": [788, 590, 392, 200], "600 K": [858, 659, 461, 264], "900 K": [892, 694, 496, 298]}, "c": {"300 K": [774, 575, 378, 192], "600 K": [872, 674, 476, 282], "900 K": [924, 725, 527, 331]}}, "conductivity_over_relaxation_time_1e18_per_ohm_m_s": {"300 K": [0.0049, 0.049, 0.48, 4.8], "600 K": [0.0038, 0.038, 0.38, 3.7], "900 K": [0.0032, 0.032, 0.32, 3.1]}, "conductivity_over_relaxation_time_by_axis_1e18_per_ohm_m_s": {"a": {"300 K": [0.0051, 0.051, 0.51, 5.1], "600 K": [0.0041, 0.041, 0.41, 3.9], "900 K": [0.0033, 0.033, 0.33, 3.2]}, "c": {"300 K": [0.0043, 0.043, 0.43, 4.0], "600 K": [0.0034, 0.034, 0.34, 3.3], "900 K": [0.003, 0.03, 0.3, 3.0]}}, "fermi_level_below_the_valence_band_top_eV": {"300 K": [-0.17, -0.11, -0.05, 0.02], "600 K": [-0.4, -0.28, -0.16, -0.03], "900 K": [-0.65, -0.47, -0.29, -0.11]}, "conductivity_mass_in_electron_masses": {"300 K": [5.8, 5.8, 5.8, 5.9], "600 K": [7.3, 7.3, 7.3, 7.6], "900 K": [8.8, 8.8, 8.8, 9.0]}, "seebeck_mass_in_electron_masses": {"300 K": [9.5, 9.5, 9.5, 9.4], "600 K": [8.7, 8.7, 8.7, 8.5], "900 K": [7.9, 7.9, 7.9, 7.8]}, "highest_power_factor_over_relaxation_time_1e10_W_per_m_K2_s": {"300 K": 19, "600 K": 27, "900 K": 30}, "doping_at_that_power_factor_per_cm3": {"300 K": 1e+21, "600 K": 1e+21, "900 K": 1e+21}, "seebeck_coefficient_at_that_power_factor_microvolt_per_K": {"300 K": 198, "600 K": 269, "900 K": 308}, "gap_of_these_bands_eV": 4.94}, "ground_state": {"method": "r²SCAN", "program": "our DFT code", "energy_above_hull_meV_per_atom": 0, "magnetic_order_without_4f_moments": "none"}, "notes_on_the_results": {"notes": ["The holes are so heavy that they may hop rather than move in bands, which the calculation assumes.", "The bands have a gap of 4.94 eV, against a gap of 4.95 eV without spin–orbit coupling. The 4f electrons of Pr are held in the core. That leaves out their moments, which would scatter the carriers, and their levels, which may lie in the gap and trap them.", "Within 0.3 eV of their top, the valence bands have maxima at Γ (one valley), at Γ (one valley, 0.02 eV lower), at a point near k = (0.35, 0.23, 0.9) (4 valleys, 0.15 eV lower) and at a point near k = (0.2, 0.2, 1) (4 valleys, 0.28 eV lower). Here k is in the reciprocal axes of the conventional cell. Valleys with a barrier of under 15 meV between them count as one.", "The highest power factor is sought among the dopings of 10¹⁷ to 10²¹ per cm³ that give the coefficient the carriers' own sign, and leave the Fermi level within 0.5 eV of the gap. At 300, 600 and 900 K it is still rising at one of those limits."]}, "run_times": {"this_property": ["VASP, r²SCAN single point, 2 runs (12 atoms): 44 s (32 k-points, light settings) and 2.4 min (128 k-points) on 4 vCPUs (AMD EPYC).", "VASP, r²SCAN single point with band energies (12 atoms, 75 k-points, bands at 91 k-points): 6.9 min on 4 vCPUs (AMD EPYC).", "VASP, r²SCAN+SOC single point with band energies, 3 runs (12 atoms, 75 k-points): from 7.8 min (bands at 39 k-points) to 29 min (bands at 175 k-points) on 16 vCPUs, summing to 48 min.", "BoltzTraP2, band interpolation and Boltzmann transport (12 atoms, 12 bands, 210 irreducible k-points): 7 s on 4 vCPUs (AMD EPYC).", "BoltzTraP2, band interpolation and search for valleys (12 atoms, 12 bands, 210 irreducible k-points): 3 s on 4 vCPUs (AMD EPYC).", "Together these used 13 vCPU-hours."]}}